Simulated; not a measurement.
{"material": "amorphous Sb₃₅Se₆₅", "family": "infrared chalcogenide glasses", "design": {"base": "Se", "second": "Sb", "second_percent": 35, "third": null, "third_percent": 0, "fourth": null, "fourth_percent": 0}, "nominal_atomic_percent": {"Sb": 35.0, "Se": 65.0}, "method": "One cell of this glass. A learned potential (a NEP) made a melt of about 99 atoms at 1400 K. The DFT code then cooled it on r²SCAN+rVV10's own forces, from 1200 to 300 K at 14 K/ps under 0.3 GPa, at Γ, with large-core PAW datasets, a cutoff of 300 eV, a smearing of 0.15 eV, steps of 10 fs and a loose convergence of the electrons. It then relaxed the atoms and the volume at 0 K, with its usual datasets. One cell's values scatter about the glass's. The load was chosen to bring six trial glasses near their measured densities when a learned potential cooled them. So fast a quench leaves more disorder than a real glass has, and the composition may really crystallise or unmix. The DFT code calculated the cells in r²SCAN+rVV10 at Γ, without spin. A cell counts as relaxed if no force is over 0.15 eV/Å. A learned potential proposes how the ions follow a strain or a field, and directions in which it slides are pinned. That can leave one cell's modulus a fifth too high. The moduli are Voigt's averages, an upper bound. Neighbours are counted within 0.4 Å of the sum of their covalent radii but not across four-membered rings, and their means are over the atoms. The mean bond length averages each kind of bond's median. The formation energy is from the elements' crystals, in the same build and at the same cutoff but on their own k-meshes, with no correction. The electrons' responses are plain r²SCAN's. ε∞ and the Born charges are by perturbation theory, on a shifted 2×2×2 mesh. The spectrum is the DFT code's, of independent electrons on a 2×2×2 mesh, with the empty bands raised by HSE06's shift. Tauc's line is fitted where α is 100,000 to 400,000 per cm. The index is at 1550 nm, from that spectrum alone. The index leaves out the defects' absorption, below the Tauc gap or under 0.25 eV in r²SCAN. From that cut up to the foot of the range of Tauc's fit, or to 0.2 eV above the cut if that is higher, ε₂ is capped by a curve of Tauc's form, (1 − cut/E)², which is scaled to meet the spectrum there, so that ε₂ falls to zero with no step. That shape is a choice. The cut, and the share of ε₂ that the cap keeps, are the whole glass's. A nearly gapless cell's index can be a fifth from the others'. In plain r²SCAN this cell's gap is 1.24 eV at Γ, but 1.17 eV on the spectrum's mesh, so a gap at Γ overstates its band gap.", "check_against_measurements": "None of these values has been checked against measurements.", "atoms_in_the_cell": {"Sb": 36, "Se": 66}, "density_g_per_cm3": 5.018, "youngs_modulus_gpa": null, "mean_coordination": 2.392, "mean_bond_length_angstrom": 2.598, "formation_energy_ev_per_atom": -0.155, "static_dielectric_constant": 19.003, "refractive_index": 3.065, "tauc_gap_ev": 1.485, "bulk_modulus_gpa": null, "shear_modulus_gpa": null, "electronic_dielectric_constant": 9.563, "hse06_gap_between_levels_at_gamma_ev": 1.645, "failures": [], "structure_relaxed_by_dft": {"cubic_cell_side_angstrom": 14.698, "positions_angstrom": {"Sb": [[0.078, 1.509, 8.565], [11.94, 12.685, 3.026], [5.435, 13.864, 9.074], [6.4, 3.92, 11.742], [4.738, 6.774, 8.711], [9.524, 8.297, 9.929], [6.163, 2.037, 2.214], [8.372, 11.878, 7.693], [8.992, 14.528, 13.817], [4.436, 10.705, 6.153], [3.649, 1.779, 13.553], [0.164, 10.652, 5.156], [2.364, 10.677, 11.749], [3.342, 6.214, 12.896], [0.634, 6.511, 0.817], [2.874, 8.971, 2.867], [10.989, 11.907, 11.447], [6.689, 11.222, 2.889], [1.447, 12.801, 8.549], [11.677, 4.391, 10.914], [7.754, 5.977, 4.092], [12.098, 8.822, 6.694], [9.248, 4.161, 0.091], [11.901, 7.229, 3.148], [13.553, 8.655, 10.449], [0.876, 14.159, 2.768], [10.16, 10.084, 0.234], [0.205, 13.973, 14.007], [14.401, 3.061, 14.396], [6.895, 11.216, 11.305], [0.892, 5.577, 7.869], [10.936, 0.721, 9.198], [6.163, 8.662, 14.644], [11.088, 5.076, 6.332], [4.191, 4.368, 4.687], [8.305, 2.408, 5.875]], "Se": [[2.416, 13.8, 0.723], [6.246, 1.792, 14.286], [5.692, 12.414, 0.744], [7.648, 1.835, 10.695], [12.614, 4.84, 2.292], [2.053, 13.348, 11.803], [11.268, 13.256, 13.784], [1.811, 12.532, 5.966], [11.471, 7.954, 11.774], [10.557, 10.484, 2.767], [2.334, 8.175, 14.336], [14.314, 12.007, 1.983], [0.238, 4.168, 5.782], [5.282, 4.493, 2.304], [3.664, 7.865, 10.862], [12.436, 13.388, 9.861], [8.514, 8.067, 0.953], [4.675, 1.793, 5.069], [6.464, 1.538, 8.708], [14.464, 10.703, 11.879], [11.419, 5.594, 0.392], [6.456, 9.023, 5.699], [9.471, 3.681, 7.85], [7.662, 13.709, 3.322], [13.627, 7.336, 5.03], [6.308, 5.073, 6.056], [10.757, 10.293, 8.895], [13.62, 8.778, 1.901], [8.368, 10.396, 5.515], [13.474, 5.416, 12.68], [5.784, 6.222, 13.866], [3.053, 10.867, 9.237], [0.014, 3.855, 9.621], [3.323, 4.651, 8.138], [11.987, 6.686, 8.277], [4.228, 14.119, 12.39], [0.329, 6.603, 11.337], [10.761, 2.086, 0.211], [7.672, 12.15, 14.222], [3.015, 8.563, 5.44], [9.393, 0.592, 1.582], [9.427, 7.019, 5.877], [6.72, 5.422, 9.596], [9.409, 13.421, 4.928], [6.921, 10.085, 8.908], [4.35, 11.852, 3.82], [1.33, 2.167, 6.383], [12.659, 12.096, 5.453], [12.552, 8.984, 14.495], [8.703, 13.089, 10.844], [14.428, 9.739, 7.555], [13.865, 0.891, 1.366], [12.548, 1.465, 7.323], [1.851, 6.576, 3.066], [11.887, 1.872, 11.352], [8.446, 9.362, 12.141], [3.119, 0.111, 8.462], [10.333, 0.87, 5.036], [6.222, 13.217, 6.703], [9.466, 4.967, 12.325], [1.895, 4.075, 0.529], [5.375, 8.338, 2.427], [9.229, 3.814, 3.85], [3.876, 1.021, 2.992], [3.929, 3.163, 11.342], [0.71, 1.471, 12.591]]}}, "notes_on_the_results": {"why_null": "Values of youngs_modulus_gpa, bulk_modulus_gpa and shear_modulus_gpa that aren't known to be sound are left out."}, "run_times": ["melt and quench on a learned NEP in LAMMPS, and an anneal on PET-MAD-S 1.6, of which only 4 hot melts are used here, 6 runs (97 to 102 atoms): 895 to 1,248 s each on 4 vCPUs (AMD EPYC).", "r²SCAN+rVV10 dynamics in the DFT code, for one of a quench's four stages, 16 runs (97 to 102 atoms): 2,012 to 8,867 s each on 16 vCPUs (AMD EPYC, Intel Xeon).", "r²SCAN+rVV10 relaxation, 4 runs (97 to 102 atoms): 119 to 340 s each on 8 vCPUs (Intel Xeon).", "r²SCAN+rVV10 elastic constants in the DFT code, with the ions' moves proposed by the learned potential PET-MAD-S 1.6, 4 runs (97 to 102 atoms): 197 to 415 s each on 16 vCPUs (AMD EPYC, Intel Xeon).", "r²SCAN optical spectrum and HSE06 levels in the DFT code, 4 runs (97 to 102 atoms): 212 to 313 s each on 16 vCPUs (AMD EPYC, Intel Xeon).", "r²SCAN response to a field in the DFT code, 4 runs (97 to 102 atoms): 443 to 1,231 s each on 16 vCPUs (AMD EPYC, Intel Xeon).", "r²SCAN+rVV10 force constants in the DFT code, along moves proposed by the learned potential PET-MAD-S 1.6, 4 runs (97 to 102 atoms): 129 to 328 s each on 16 vCPUs (AMD EPYC, Intel Xeon)."]}